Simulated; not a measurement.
{"formula": "Ba2WF8", "space_group": "C2/m", "property": "Bader charges", "method": {"name": "r²SCAN+U (U = 3 eV on W), with Bader's analysis of the density", "program": "our DFT code", "known_error": "In our tests on over 100 crystals, our DFT code's and VASP's mean charges of an element differed by 0.01 e in the median, and by about 0.3 e at most, in perchlorates, where our DFT code's match a calculation with all the electrons."}, "notes": ["Sites are numbered by element in the order of the structure's list, and are given only where an element's atoms differ by 0.05 e or more.", "A Bader charge is not an oxidation state: in a salt it's usually smaller, and in an alloy it also counts how the atoms share the space.", "Our own script averages the atoms' charges, and gives any maximum of the density on a bond between two like atoms of a non-metal or metalloid to those atoms.", "The values leave out spin–orbit coupling.", "The remaining notes are on the crystal's structure and ground state.", "The gap in r²SCAN+U may be too narrow, but a U on Mo or W can also open a gap in a crystal that is really a metal.", "The magnetic orders were compared without spin–orbit coupling, which is strong on W, and can change which is lowest.", "r²SCAN+U can choose the wrong magnetic order, or give one to a crystal that really has none."], "caution": "The crystal's structure or ground state is in some doubt; see the notes after the results.", "structure": {"cell": {"a": 10.778, "b": 7.962, "c": 4.973, "beta": 108.92}, "sites": [["Ba", "4i", 0.3374, 0, 0.6421], ["W", "2a", 0, 0, 0], ["F", "4i", 0.1113, 0, 0.7627], ["F", "4i", 0.4109, 0, 0.1929], ["F", "8j", 0.1244, 0.1663, 0.2519]], "relaxed_in": "r²SCAN+U (U = 3 eV on W)", "starting_structure": "a calculated one from the Alexandria database"}, "values": {"mean_charges_e": {"Ba": 1.75, "W": 2.76, "F": -0.78}, "charges_of_unlike_sites_e": {"F1": -0.74, "F2": -0.85, "F3": -0.77}, "mean_basin_volumes_Å3": {"Ba": 24.5, "W": 11.7, "F": 16.6}}, "ground_state": {"method": "r²SCAN+U", "program": "our DFT code", "energy_above_hull_meV_per_atom": 28, "magnetic_order": "ferromagnetic", "kind_of_order_is_decided_in_this_method": false}, "notes_on_the_results": {"notes": ["The basins leave out 4% of the cell, where the density is under 0.001 electrons per bohr³.", "The remaining notes are on the crystal's structure and ground state.", "The magnetic order is undecided, since the lowest states are too close to rank with confidence.", "The gap depends on the order: in r²SCAN+U and on the same k-points, another state, with opposed spins and no net moment, has a gap that is 0.11 eV wider."]}, "run_times": {"this_property": ["Our DFT code, r²SCAN+U single point with Bader charges (11 atoms, 192 k-points, spin-polarised): 28 s on 16 vCPUs (AMD EPYC)."]}}